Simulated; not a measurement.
{"formula": "TlBaPb2Cl8", "space_group": "Pmmm", "property": "magnetic ground state among collinear orders", "method": {"name": "r²SCAN+rVV10", "program": "dft", "known_error": "On insulators without a U in our tests, it told rightly whether a magnet has a net moment or is an antiferromagnet in 124 of 135, missed measured ordered moments by 0.4 μB on average, and gave an order to 9 of 22 that really have none. Its competing phases and elements may have used any of our builds. Put on one zero, their energies agreed within 0.13 meV per atom in nine of ten, but about one magnetic run in fifty ended in another state."}, "notes": ["The moments are spins alone, and a site's is that within a sphere whose radius is about 0.4 of its atom's shortest bond.", "A label such as Cl3 counts that element's sites, in the structure's order.", "The values with spin–orbit coupling rest on a further run, with no atom moved and the spins started along c. All the others leave it out."], "caution": "Some of these results are doubtful; see the notes after them.", "values": {"magnetic_order": "antiferromagnetic", "kind_of_order_is_decided_in_this_method": true, "net_moment_μB_per_formula_unit": 0.0, "site_moments_μB": {"Tl": [0.26, -0.26], "Cl3": [0.07, -0.07]}, "with_spin_orbit": {"sizes_of_spin_moments_μB": {"Tl": 0.27}}, "without_it_on_the_same_k_points": {"sizes_of_spin_moments_μB": {"Tl": 0.26}}, "list_of_orders": [{"order": "the ground state's order (spins opposed in all of the Tl–Tl pairs at 5.03 Å, all at 7.02 Å and none at 9.81 Å)", "energy_meV_per_magnetic_atom": -26}, {"order": "spins opposed in all of the Tl–Tl pairs at 5.03 Å, all at 7.02 Å and all at 9.81 Å", "energy_meV_per_magnetic_atom": -26}, {"order": "spins opposed in none of the Tl–Tl pairs at 5.03 Å, all at 7.02 Å and all at 9.81 Å", "energy_meV_per_magnetic_atom": -23}, {"order": "spins opposed in none of the Tl–Tl pairs at 5.03 Å, all at 7.02 Å and none at 9.81 Å", "energy_meV_per_magnetic_atom": -22}, {"order": "parallel spins", "energy_meV_per_magnetic_atom": 0}]}, "structure": {"cell": {"a": 5.044, "b": 7.012, "c": 9.789}, "sites": [["Tl", "1a", 0, 0, 0], ["Ba", "1c", 0, 0, 0.5], ["Pb", "2t", 0.5, 0.5, 0.2416], ["Cl", "2o", 0.5, 0.244, 0], ["Cl", "2p", 0.5, 0.2591, 0.5], ["Cl", "4u", 0, 0.2574, 0.2381]], "relaxed_in": "r²SCAN+rVV10", "starting_structure": "a calculated one from the Alexandria database"}, "ground_state": {"method": "r²SCAN+rVV10", "program": "dft", "energy_above_hull_meV_per_atom": 89}, "notes_on_the_results": {"notes": ["By their coarse meshes of k-points, the list's energies can be several meV off.", "The crystal's relaxation began in space group P2/m with 12 atoms in the primitive cell, and ended within 0.03 Å of the higher symmetry of space group Pmmm.", "Spins are opposed in all of the Tl–Tl pairs at 5.04 Å and in all at 7.01 Å. The spins form alternating (110) layers, 4.1 Å apart.", "This is the lowest state found from 13 collinear starts. The list's distances and energies, per Tl, are from rougher runs with fewer k-points, on the structure relaxed from parallel spins. With the two compared states relaxed and with the full k-points, this state lies 26 meV per Tl below parallel spins. The list leaves out further states, from −0.4 up.", "In r²SCAN+rVV10, a gap as narrow as this crystal's is often half the real one, or less."]}}